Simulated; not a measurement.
{"subject": "γ-InSe with Cl on 2% of the Se sites (3.4×10²⁰ cm⁻³)", "series": ["Dopants on 2% of the Se sites of γ-InSe (3.4×10²⁰ cm⁻³)", "Cl on Se in γ-InSe"], "host": {"name": "γ-InSe", "space_group": "R3m", "conventional_vectors_ang": {"a": [4.019, 0.0, 0.0], "b": [-2.01, 3.481, 0.0], "c": [0.0, 0.0, 25.252]}, "about": "Its lattice was relaxed beforehand in our DFT code, with r²SCAN+rVV10. It's the bulk layered crystal, and not a monolayer. Where the cell has several layers, only one holds a dopant.", "conduction_edge_at": "Z", "valence_edge_at": "Z"}, "cell": {"about": "One neutral dopant in a periodic cell with the undoped lattice, so the dopants form an ordered array, all of them substitutional, with no pairs, clusters or compensating defects. It doesn't show whether so much can be dissolved, or how much of it would be active in a real sample. In particular, one neutral dopant can't form a negative DX centre by taking another's electron.", "formula": "In50Se49Cl", "nearest_dopants_apart_ang": 14.3, "vectors_ang": [[-10.048, -5.801, 8.417], [-10.048, 5.801, -8.417], [0.0, -11.602, -8.417]]}, "structure": {"method": "r²SCAN+rVV10 in VASP 6.6.1 (our patched build), on a k-mesh of 3×3×3, through Γ, with our own optimiser. PBEsol first relaxed 12 starts with no symmetry in a cell of 64 atoms: the dopant on each of the 2 distinct sites, and on the best one or two, with its neighbours moved out or in, with a bond broken in either of two ways, and shaken. r²SCAN+rVV10 then relaxed the lowest few there, each with the symmetry that it nearly had, and the best once more with no symmetry and a bond stretched. The lowest, and up to three others that might be lower at this concentration, were then relaxed in this cell. A form with less symmetry is taken only if it's lower by about 0.03 eV. In r²SCAN+rVV10, a dopant whose valence differs from the replaced atom's began with a moment, and unless one is given lost it, or was lower without it. A hybrid's own relaxation, which wasn't run, might trap a carrier that this leaves free.", "site": "Se 3a, beside 3 In (in its layer's upper half, along z)", "point_group": "3m", "keeps_the_site's_symmetry": true, "dopant's_move_ang": 0.23, "bonds_ang": ["In 2.716", "In 2.716", "In 2.716"], "the_replaced_atom's_bonds_ang": ["In 2.645", "In 2.645", "In 2.645"], "atoms_near_the_dopant_ang": ["Cl 0.000 0.000 0.000", "In 0.000 -2.477 -1.115", "In 2.145 1.239 -1.115", "In -2.145 1.239 -1.115", "Se -2.004 -3.461 0.250", "Se -1.995 3.466 0.250", "Se 2.004 -3.461 0.250", "Se -4.000 -0.005 0.250", "Se 1.995 3.466 0.250", "Se 4.000 -0.005 0.250", "Se 2.000 1.155 3.320", "Se 0.000 -2.309 3.320", "Se -2.000 1.155 3.320"]}, "lattice_strain": {"no_result": "It's left out, as this cell's k-mesh is too coarse. "}, "bands": {"method": "Each method is a self-consistent run in VASP 6.6.1 (our patched build) on the structure above, with a Gaussian smearing of 0.08 eV and no spin–orbit coupling. Our own script unfolds its orbitals by projecting them on the host's Bloch states. A doped cell's band edge is where most of the weight of the host's edge state has gone, so the dopant's own states may lie in the gap beyond it. Where the dopant splits degenerate states, an edge or valley is the mean of those that fold onto one k-point of the cell. Changes are from the same cell with no dopant, and an edge's own shift is against the mean potential at the cores of the host's atoms beyond the dopant's neighbours. A share on an atom is that of the weight within all the atoms' spheres. Carriers count as free where over half of their orbital (or 35%, if that gives a whole number of them) lies on the host's few states nearest the edge, or nearly all on its nearest dozen, and the edge itself holds some. Two filled orbitals that share one such state evenly count as one. The plane waves reach 330 eV, with the PAW files Cl_GW, In_d_GW and Se_GW. The undoped host's Fermi surface for that many carriers comes from fine k-meshes of its primitive cell, in the same method, at 0 K, and gives the rigid bands' values. The unfolded band's shift and slope at 4 pairs of k-points then give the values with the dopant, and those with the same carriers in a uniform background in its place. Those points lie away from the array's Bragg planes, on HSE06's surface for the nearest of 0.5, 1, 2 or 3 carriers in the cell. An ordered array also slows an orbital just by mixing in the host's states that it folds nearby, as a random alloy wouldn't. So the slope is divided by that which the same mixture of up to 14 of the nearest would have in the rigid bands. The Fermi level and the edges keep the array's repulsion between those states, except among nearly level ones, whose mean is taken. The optical mass is ne²/ε₀ωp², with ωp unscreened, so a measured plasma edge lies lower by about √ε∞. It has no enhancement by phonons. None of these functionals has the carriers' dynamical screening, which narrows a real doped crystal's gap, and only the hybrid has part of their exchange. The absorption edge is the lowest vertical transition that the carriers don't block, whether or not it's allowed, with no excitons or band tails. The band that holds no carriers is taken to shift as its edge does. The array folds host states near the conduction edge onto each other, and the dopant's self-consistent potential mixes them. The scattering potential is the root-mean-square matrix element between those that first become nearly level, about 0.73 eV from the edge and 0.76 Å⁻¹ apart, times the cell's volume. Where a second band is nearly level at the same wavevector, the mean includes the element with it too, which may be zero by symmetry. In the Born approximation the rate of scattering between them goes as its square. It isn't a mobility, and says nothing of scattering between other states. It's left out where the dopant mixes them strongly with further levels.", "known_error": "The masses missed our check against measured plasma energies: for 10 pairs of host and dopant, HSE06's median error was 32%, and the meta-GGAs' 19 to 34%. In HSE06, Mo in In₂O₃ got no mass, and counts as a miss. P in Ge was within 1%, Sn in In₂O₃ about 10% too light, C in GaAs 45% too heavy, and Nb in SrTiO₃ 65% too light. Two labs' masses for Al in ZnO themselves differ by a factor of 1.8. The rise of the absorption edge, or of the Fermi level over the valence edge, missed our check: for 10 donors in oxides and GaN, HSE06's was always above the measured one, by a median of 0.24 eV, or 82%, and the meta-GGAs' by 0.23 to 0.29 eV. It had the right order in 39 of the 41 pairs of one lab's samples that differ by over 0.05 eV. The gap's narrowing by carriers missed our check: for Si in β-Ga₂O₃ and Zn in GaAs, HSE06 gave only about 12% of that inferred from measurements, and the meta-GGAs about 5%. In our tests on F in ZnO and Al in Si, a cutoff of 620 eV with finer grids moved the meta-GGAs' change of gap, Fermi level and mass by at most 1%. For Al in 54 atoms of Si, a finer k-mesh moved HSE06's by 3%, 1% and under 1%. The array's shape matters. For 147 dopants in two shapes of cell, scaled to one concentration, r²SCAN's change of gap differed by a median of 0.012 eV (28% of it), and for one in ten by over 0.04 eV, or more than its own size. Between two shapes of cell, for 120 donors and acceptors in r²SCAN, the dopant's effect on the Fermi level differed by a median of 0.006 eV (2% of its depth), and for one in ten by over 0.04 eV (9%). Its effect on the mass differed by under 4% of the mass for nine in ten.", "r²SCAN, a meta-GGA": {"k_mesh": "3×3×3, through Γ", "spin": "It was run without spin.", "outcome": "Each dopant gives 1 free electron to the host's conduction band, or 3.4×10²⁰ cm⁻³.", "undoped_gap_eV": 0.812, "gap_change_eV": -0.021, "conduction_edge": {"shift_eV": -0.056, "weight_kept_percent": 98, "on_the_dopant_percent": 0.9}, "valence_edge": {"shift_eV": -0.035, "weight_kept_percent": 98, "on_the_dopant_percent": 0.3}, "free_electrons": {"with_the_dopant": {"optical_mass_in_electron_masses": 0.332, "unscreened_plasma_energy_eV": 1.19}, "undoped_in_a_uniform_background": {"gap_change_eV": -0.003, "fermi_level_above_the_conduction_edge_eV": 0.724, "absorption_edge's_rise_eV": 0.819, "optical_mass_in_electron_masses": 0.313, "unscreened_plasma_energy_eV": 1.22}, "undoped_with_rigid_bands": {"fermi_level_above_the_conduction_edge_eV": 0.726, "absorption_edge's_rise_eV": 0.824, "optical_mass_in_electron_masses": 0.313, "optical_mass_by_axis": {"across c": 0.324, "along c": 0.294}, "unscreened_plasma_energy_eV": 1.22, "states_at_the_fermi_level_per_eV_cm3": 3.5e+21}, "rigid_bands'_change_with_spin_orbit_coupling": {"fermi_level's_depth_eV": -0.003, "optical_mass_percent": 0}}, "band_at_the_fermi_surface": {"slope_over_the_undoped_band's": 0.94, "at_each_pair_of_k_points": [0.92, 0.93, 0.94, 0.95], "with_only_the_seven_nearest_put_down_to_the_array": 0.92, "with_the_array's_own_slowing": 0.9, "weight_kept_percent": 81, "on_the_dopant_percent": 3.9, "mostly_in_its_shell": "p", "on_the_replaced_atom_when_undoped_percent": 0.7}, "scattering_potential_for_electrons_eV_ang3": 100.0, "notes": ["It's given no Fermi level with the dopant, since in such layered cells the sampled k-points often disagree with the cell's own k-mesh. Its mass rests on the same points, and so is uncertain."]}, "TASK, a meta-GGA made for band gaps": {"k_mesh": "3×3×3, through Γ", "spin": "It was run without spin.", "outcome": "Each dopant gives 1 free electron to the host's conduction band, or 3.4×10²⁰ cm⁻³.", "undoped_gap_eV": 1.487, "gap_change_eV": -0.03, "conduction_edge": {"shift_eV": -0.067, "weight_kept_percent": 97, "on_the_dopant_percent": 1.2}, "valence_edge": {"shift_eV": -0.037, "weight_kept_percent": 98, "on_the_dopant_percent": 0.3}, "free_electrons": {"with_the_dopant": {"optical_mass_in_electron_masses": 0.402, "unscreened_plasma_energy_eV": 1.08}, "undoped_in_a_uniform_background": {"gap_change_eV": -0.012, "fermi_level_above_the_conduction_edge_eV": 0.628, "absorption_edge's_rise_eV": 0.736, "optical_mass_in_electron_masses": 0.36, "unscreened_plasma_energy_eV": 1.14}, "undoped_with_rigid_bands": {"fermi_level_above_the_conduction_edge_eV": 0.629, "absorption_edge's_rise_eV": 0.749, "optical_mass_in_electron_masses": 0.361, "optical_mass_by_axis": {"across c": 0.363, "along c": 0.357}, "unscreened_plasma_energy_eV": 1.14, "states_at_the_fermi_level_per_eV_cm3": 2.5e+21}}, "band_at_the_fermi_surface": {"slope_over_the_undoped_band's": 0.9, "at_each_pair_of_k_points": [0.97, 0.88, 0.88], "with_only_the_seven_nearest_put_down_to_the_array": 0.85, "with_the_array's_own_slowing": 0.76, "weight_kept_percent": 70, "on_the_dopant_percent": 5.0, "mostly_in_its_shell": "p", "on_the_replaced_atom_when_undoped_percent": 0.8}, "notes": ["At some of the sampled k-points the unfolded band isn't well defined, and the values rest on the others.", "It's given no Fermi level with the dopant, since in such layered cells the sampled k-points often disagree with the cell's own k-mesh. Its mass rests on the same points, and so is uncertain."]}, "LAK, a meta-GGA made for gaps and bonding": {"k_mesh": "3×3×3, through Γ", "spin": "It was run without spin.", "outcome": "Each dopant gives 1 free electron to the host's conduction band, or 3.4×10²⁰ cm⁻³.", "undoped_gap_eV": 1.152, "gap_change_eV": -0.031, "conduction_edge": {"shift_eV": -0.066, "weight_kept_percent": 96, "on_the_dopant_percent": 1.2}, "valence_edge": {"shift_eV": -0.036, "weight_kept_percent": 98, "on_the_dopant_percent": 0.3}, "free_electrons": {"with_the_dopant": {"optical_mass_in_electron_masses": 0.343, "unscreened_plasma_energy_eV": 1.17}, "undoped_in_a_uniform_background": {"gap_change_eV": 0.0, "fermi_level_above_the_conduction_edge_eV": 0.607, "absorption_edge's_rise_eV": 0.694, "optical_mass_in_electron_masses": 0.32, "unscreened_plasma_energy_eV": 1.21}, "undoped_with_rigid_bands": {"fermi_level_above_the_conduction_edge_eV": 0.608, "absorption_edge's_rise_eV": 0.694, "optical_mass_in_electron_masses": 0.32, "optical_mass_by_axis": {"across c": 0.336, "along c": 0.294}, "unscreened_plasma_energy_eV": 1.21, "states_at_the_fermi_level_per_eV_cm3": 4e+21}}, "band_at_the_fermi_surface": {"slope_over_the_undoped_band's": 0.93, "at_each_pair_of_k_points": [0.9, 0.91, 0.93, 0.95], "with_only_the_seven_nearest_put_down_to_the_array": 0.91, "with_the_array's_own_slowing": 0.88, "weight_kept_percent": 76, "on_the_dopant_percent": 4.4, "mostly_in_its_shell": "p", "on_the_replaced_atom_when_undoped_percent": 0.7}, "scattering_potential_for_electrons_eV_ang3": 110.0, "notes": ["It's given no Fermi level with the dopant, since in such layered cells the sampled k-points often disagree with the cell's own k-mesh. Its mass rests on the same points, and so is uncertain."]}, "no_result": {"HSE06": "It wasn't run in this cell."}, "agreement": "The methods agree on the number of free carriers. At the undoped lattice the gap narrows in r²SCAN, TASK and LAK. Against the rigid bands', the optical mass changes by no more than 8% in r²SCAN and LAK, and rises in TASK. That difference may be due to the correction for the array, rather than to the functionals."}, "run_times": ["PBEsol relaxation of a doped cell in VASP, 12 runs (64 atoms): 339 to 610 s each on 8 vCPUs (AMD EPYC, Intel Xeon).", "r²SCAN+rVV10 relaxation of a doped cell in VASP, 5 runs (64 to 100 atoms): 916 to 3,745 s each on 32 vCPUs (AMD EPYC, Intel Xeon).", "r²SCAN bands of the doped cell in VASP (100 atoms): 3,069 s on 32 vCPUs (AMD EPYC).", "r²SCAN bands of the undoped cell in VASP (100 atoms): 2,408 s on 32 vCPUs (AMD EPYC).", "r²SCAN bands of the undoped cell with carriers in a uniform background in VASP (100 atoms): 2,591 s on 32 vCPUs (AMD EPYC).", "TASK bands of the doped cell in VASP (100 atoms): 2,925 s on 32 vCPUs (AMD EPYC).", "TASK bands of the undoped cell in VASP (100 atoms): 1,640 s on 32 vCPUs (AMD EPYC).", "TASK bands of the undoped cell with carriers in a uniform background in VASP (100 atoms): 2,213 s on 32 vCPUs (AMD EPYC).", "LAK bands of the doped cell in VASP (100 atoms): 2,162 s on 32 vCPUs (Intel Xeon).", "LAK bands of the undoped cell in VASP (100 atoms): 2,397 s on 32 vCPUs (Intel Xeon).", "LAK bands of the undoped cell with carriers in a uniform background in VASP (100 atoms): 2,659 s on 32 vCPUs (AMD EPYC).", "r²SCAN+rVV10 stress of the doped cell in VASP (100 atoms): 1,819 s on 32 vCPUs (AMD EPYC).", "r²SCAN+rVV10 stress of the undoped cell in VASP (100 atoms): 3,310 s on 32 vCPUs (Intel Xeon)."]}